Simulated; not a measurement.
{"formula": "Ti3Al2", "space_group": "R-3m", "property": "optical response and colour of a metal", "method": {"name": "r²SCAN", "program": "dft", "known_error": "In our tests on 21 metals, its reflectance near 633 nm missed the measured one by 4 percentage points in the median, but by 19 to 28 in copper, TiN and AuAl₂, and in an earlier test by 38 in VN."}, "notes": ["The spectrum is that of independent particles, without local fields or spin–orbit coupling. The free electrons' damping isn't calculated, but taken as 0.1 eV. The transitions between bands are smeared by 0.1 eV, and their lifetimes, which would smooth peaks and dips, are left out.", "A reflectance is a flat surface's at normal incidence, and the colour is that of its mirror reflection in daylight. They and ε are means over polarisations. The film is free-standing and has that mean ε, and the sunlight is AM1.5G. The sphere is far smaller than the wavelength, and a value for a range is a mean over photon energy.", "These are the figures of the magnetic order that is given, and can change much with that order. The plasma energy and colour can be far off if the moments are false.", "The lowest plasmon is taken as the first energy at which ε₁ rises through zero with an ε₂ under 2, or under 5 if that zero is sharp. The strongest peak of energy loss can lie far higher. Over 8 eV ε₁ often grazes zero, so the plasmon can be many eV wide, and another zero could have counted. Its energy hasn't been tested against measurement.", "The remaining notes are on the crystal's structure and ground state.", "r²SCAN can give a metal moments that are too large, or that the real one lacks, and can choose the wrong order."], "caution": "The crystal's structure or ground state is in some doubt; see the notes after the results.", "structure": {"cell": {"a": 4.481, "c": 14.232}, "sites": [["Ti", "3a", 0, 0, 0], ["Ti", "6c", 0, 0, 0.2007], ["Al", "6c", 0, 0, 0.4058]], "relaxed_in": "r²SCAN", "starting_structure": "a calculated one from the Alexandria database"}, "values": {"unscreened_plasma_energy_of_free_electrons_eV": 3.02, "least_unscreened_plasma_energy_over_polarisations_eV": 2.94, "polarisation_of_plasmon_and_onset": "none, as they are those of the mean ε", "lowest_plasmon_eV": 16.38, "interband_onset_eV": null, "reflectance_percent": {"450 nm": 53, "550 nm": 53, "633 nm": 53, "650 nm": 54}, "permittivity_at_633_nm": {"ε1": 2.8, "ε2": 22}, "interband_ε2": {"0.5 eV": 30, "0.75 eV": 27, "1 eV": 28, "1.25 eV": 29, "1.5 eV": 27, "2 eV": 21, "3 eV": 15, "5 eV": 6.9}, "colour_CIELAB": {"L*": 78, "a*": 1, "b*": 0, "C*": 1}, "sunlight_absorbed_by_an_opaque_piece_percent": 46, "daylight_through_a_10_nm_film_percent": 22, "width_of_hyperbolic_range_eV": 0.0, "absorption_of_a_small_sphere_in_water_um2_per_um3": {"400 to 700 nm": 13, "700 to 1350 nm": 4.5}, "mean_interband_ε2_from_800_to_2500_nm": 28}, "ground_state": {"method": "r²SCAN", "program": "dft", "energy_above_hull_meV_per_atom": 32, "magnetic_order": "ferromagnetic"}, "notes_on_the_results": {"notes": ["The free electrons' plasma energy is 3.02 eV (2.9 across c and 3.2 along c). The mean ε₁ first rises through zero at 0.60 eV, but with an ε₂ of 31 that is too damped to count as a plasmon. The lowest zero that is sharp, or has little loss, is the plasmon at 16.38 eV.", "Up to 8 eV, the mean ε₂ of the transitions between bands has a local peak of 12 at 6.8 eV. It is already over 1 at 0.3 eV, the lowest energy that is looked at, so no onset is given. A clear window, in which it stays under 1 just above the plasmon, is looked for only where the plasmon lies under 5 eV.", "At 633 nm, by axis, ε is 5.9 + 21i across c and −3.3 + 25i along c. Depending on the polarisation, it reflects 50% across c and 60% along c, a contrast of 9 points by the unrounded values.", "The absorption of a small sphere of it in water has no strong, clear peak between 0.5 and 5 eV, but rises to 64 μm² per μm³ by 5 eV. The sphere's plasmon needs ε₁ near −3.5 and a small ε₂.", "From 1.82 eV to 2.76 eV, ε₁ is negative for one polarisation and positive for another, and that is the widest of several such stretches. But to count as hyperbolic it has to be larger in size than ε₂ in both, and no such range is 0.05 eV wide. Within that stretch it comes nearest at 2.24 eV, where ε is 6.4 + 21i across c and −4.3 + 17i along c.", "The remaining notes are on the crystal's structure and ground state.", "Learned potentials relaxed some other structures of this formula and put them higher, and DFT didn't calculate them, so one may still be lower."]}, "run_times": {"this_property": ["r²SCAN single point with independent-particle optics (5 atoms, 1,350 k-points, 64 bands, k·p interpolation between the k-points, spin-polarised): 94 s on 4 vCPUs (AMD EPYC)."]}}